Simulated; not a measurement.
{"formula": "Ni2HTeO6", "space_group": "P1", "property": "altermagnetism and spin splitting", "method": {"name": "r²SCAN+U (U = 2.4 eV on Ni)", "program": "dft", "known_error": "Its classing of a given order agreed with a second analysis for all 137 antiferromagnets in our tests, so it is as sure as the calculated order and structure."}, "notes": ["The values leave out spin–orbit coupling.", "The remaining notes are on the crystal's structure and ground state.", "In our tests on oxides of divalent Mn or Ni, the gap in r²SCAN with a U was mostly too narrow, by up to 1.8 eV.", "r²SCAN+U can choose the wrong magnetic order, or give one to a crystal that really has none."], "structure": {"cell": {"a": 4.903, "b": 5.102, "c": 5.464, "alpha": 63.99, "beta": 89.53, "gamma": 60.98}, "sites": [["Ni", "1a", 0, 0, 0], ["Ni", "1a", 0.4673, 0.0499, 0.4532], ["H", "1a", 0.392, 0.522, 0.7057], ["Te", "1a", 0.7917, 0.4082, 0.4036], ["O", "1a", 0.0806, 0.2093, 0.2108], ["O", "1a", 0.1859, 0.2143, 0.6678], ["O", "1a", 0.4047, 0.5291, 0.2003], ["O", "1a", 0.5852, 0.5346, 0.6937], ["O", "1a", 0.7173, 0.8615, 0.2277], ["O", "1a", 0.8322, 0.9707, 0.6583]], "relaxed_in": "r²SCAN+U (U = 2.4 eV on Ni)", "starting_structure": "a calculated one from the Alexandria database"}, "values": {"is_altermagnet": false, "largest_spin_moment_within_a_sphere_μB": 1.67}, "ground_state": {"method": "r²SCAN+U", "program": "dft", "energy_above_hull_meV_per_atom": 80, "magnetic_order": "antiferromagnetic"}, "notes_on_the_results": {"notes": ["In the calculated order, spins are parallel out to 3.58 Å, and opposed in all of the Ni1–Ni2 pairs at 3.70 Å and in none at 3.74 Å. An element's sites are numbered as they come in the structure. The real crystal's pattern can be another.", "It isn't an altermagnet, since a translation takes one spin's atoms to the other's, which makes the two spins' bands the same at every k-point. None of the orders that were searched is one."]}}